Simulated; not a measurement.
{"formula": "LiB13C2", "space_group": "Imma", "property": "point defect", "of": {"defect": "N on C's site"}, "method": {"name": "HSE06 supercell at one k-point, with the atoms held where r²SCAN left them after a search in PBEsol, and corrected for its size", "program": "VASP 6.6.1, with our DFT code for the band gap and the permittivities, and pydefect 0.10.1 for the correction"}, "notes": ["Charges from +1 to −1 were calculated, in a supercell of 128 atoms whose images lie 9.8 Å apart. There, at one mean-value k-point, away from Γ, VASP relaxed twelve defect structures with PBEsol, and then, with r²SCAN, the best at each charge that the defect held. A relaxation stops, often at its first step in the second functional, once it is predicted to gain under 4 meV more in the first or 8 meV in the second, and that gain is counted. One that runs out of steps may have up to 50 meV left. The size correction (after Kumagai and Oba) uses a static permittivity of 9.3 to 19.3 by axis.", "Only the nearest neighbours are listed, so longer bonds may be left out.", "The remaining notes are on the crystal's structure and ground state.", "The gap in r²SCAN is typically 20 to 30% too narrow, by our tests."], "caution": "Some of these results are doubtful; see the notes after them.", "values": {"host_band_gap_eV": 3.39, "stable_charges": null, "transition_levels": [{"charges": "+1/-1", "above_valence_band_eV": null, "below_conduction_band_eV": null}]}, "structure": {"cell": {"a": 5.664, "b": 10.81, "c": 8.028}, "sites": [["Li", "4e", 0, 0.25, 0.1962], ["B", "4e", 0, 0.25, 0.8641], ["B", "8h", 0, 0.0738, 0.6772], ["B", "8h", 0, 0.1667, 0.4878], ["B", "16j", 0.1604, 0.0689, 0.3408], ["B", "16j", 0.2469, 0.0717, 0.9485], ["C", "8h", 0, 0.1193, 0.8704]], "relaxed_in": "r²SCAN", "starting_structure": "a calculated one from the Materials Project"}, "ground_state": {"method": "r²SCAN", "program": "our DFT code", "energy_above_hull_meV_per_atom": 0, "magnetic_order": "none"}, "notes_on_the_results": {"notes": ["VASP then ran HSE06 on two of the defect's structures and on the perfect cell, with the atoms held. Those are the states that were stable in r²SCAN or might become so, and the hybrid hasn't tested any other charge. The valence-band top is the perfect cell's highest level, moved by r²SCAN's step from its k-point to the true top, and the gap of 3.4 eV is HSE06's by our DFT code.", "As the Fermi level rises through the gap, the defect's charge seems to go from +1 to −1. (+1/−1) isn't settled: at a charge of 0, its hole might trap itself in so polar a crystal, and no distortion that would trap it was calculated. Whatever that state's energy, the charges +1 and −1 cross 1.62 eV above the valence-band top and 1.77 eV below the conduction-band bottom, so the acceptor level is at least that deep. The charge of +1 may not be stable at all, since the state at a charge of 0 may lie lower.", "Counting from the valence-band top, the study from r²SCAN's energies, in the same gap, has (+1/−1) unsettled at 1.76 eV. Not all of that study's levels are settled.", "At a charge of +1, it has 4 B at 1.38 to 1.63 Å, where C had 4 B at 1.41 to 1.63 Å. At a charge of −1, it has 4 B at 1.54 to 1.62 Å, where C had 4 B at 1.41 to 1.63 Å, and one Li atom has moved 1.0 Å off its site.", "HSE06 often makes so wide a gap too narrow, by a few tenths of an eV or, in the widest, by over 2 eV, so levels may lie further from one edge or both than is given, and one just inside the true gap may be missed."], "on_the_method": {"known_error": "Twenty donors' levels were 0.13 eV from measured ones on average, but the eight deeper than 0.1 eV were 0.3 off and the worst 1.2."}}, "run_times": {"this_property": ["Our DFT code, r²SCAN single point (32 atoms, 45 k-points): 7 s on 4 vCPUs (Intel Xeon).", "Our DFT code, HSE06 single point with band energies (32 atoms, 45 k-points, bands at 4 k-points): 1.7 min on 16 vCPUs (AMD EPYC).", "Our DFT code, r²SCAN single point with band energies (32 atoms, 75 k-points, bands at 4 k-points): 9 s on 4 vCPUs (Intel Xeon).", "Our DFT code, r²SCAN DFPT Γ-point phonons, permittivity and Born charges with their ground state (32 atoms, 45 k-points, further k-points of its own for the field's response): 51 s on 16 vCPUs (AMD EPYC).", "Our DFT code, r²SCAN DFPT Γ-point phonons with their ground state (32 atoms, 160 k-points): 94 s on 16 vCPUs (AMD EPYC).", "pydefect, finite-size charge corrections, 13 runs: 2 to 4 s each on 4 vCPUs, summing to 37 s.", "Its runs, timed or not, include those on the perfect crystal, and the semilocal search for the defect's structures."]}}